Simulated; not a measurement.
{"formula": "C7H5N4Tl", "space_group": "C2/c", "property": "relaxed structure and formation energy", "method": {"name": "r²SCAN+rVV10", "program": "our DFT code", "known_error": "On molecular and organic crystals with hydrogen in our tests, none with a Hubbard U, it put 14 formation energies 0.1 eV per atom below their measured enthalpies, and made volumes 5% too small, on average. Its competing phases and elements may have used any of our builds. Put on one zero, their energies agreed within 0.13 meV per atom in nine of ten, but about one magnetic run in fifty ended in another state."}, "notes": ["The values with spin–orbit coupling rest on a further run, with no atom moved. All the others leave it out. In our tests on six compounds, our DFT code and VASP differed by 0.01 eV per atom on average in the coupling's effect on the formation energy.", "The hull is built from a list of measured and predicted phases of these elements, in the same method. Most of those were relaxed by a learned potential and then loosely by DFT, which in a few left the potential's cell as it was.", "Without spin–orbit coupling, which lowers free atoms of Tl, Pb, Bi and Po, the cohesive energy is too high.", "The formation energy leaves out zero-point energy, which matters with so much hydrogen.", "An organic compound can lie far above the hull and still keep, since its bonds change only over high barriers.", "The groups are judged by their atoms' distances, and leave out bonds to metals.", "A label such as C1 counts that element's sites, in the structure's order.", "The formation energy is relative to hcp Tl, graphite, N₂ molecules and H₂ molecules.", "Our list of phases has no other structure of this formula, so none was compared.", "The gap in r²SCAN+rVV10 is typically 20 to 30% too narrow, by our tests.", "With spin–orbit coupling a gap in r²SCAN+rVV10 is usually too narrow, so it needn't be nearer the real one than the gap without."], "caution": "Some of these results are doubtful; see the notes after them.", "structure": {"cell": {"a": 32.35, "b": 3.776, "c": 12.617, "beta": 98.43}, "sites": [["Tl", "8f", 0.0384, 0.0115, 0.3958], ["C", "8f", 0.0979, 0.3763, 0.1455], ["C", "8f", 0.1382, 0.237, 0.1272], ["C", "8f", 0.1506, 0.2478, 0.0257], ["C", "8f", 0.1652, 0.0957, 0.2134], ["C", "8f", 0.1898, 0.1208, 0.0116], ["C", "8f", 0.2041, -0.0327, 0.1986], ["C", "8f", 0.2165, -0.0197, 0.0977], ["N", "8f", 0.0356, 0.4256, 0.6194], ["N", "8f", 0.0487, 0.4285, 0.723], ["N", "8f", 0.0661, 0.4531, 0.0681], ["N", "8f", 0.0877, 0.4487, 0.2424], ["H", "8f", 0.1303, 0.3645, 0.9586], ["H", "8f", 0.155, 0.0865, 0.2914], ["H", "8f", 0.1996, 0.1347, 0.9332], ["H", "8f", 0.2248, 0.1444, 0.7654], ["H", "8f", 0.247, 0.1198, 0.5863]], "relaxed_in": "r²SCAN+rVV10", "before_relaxation": {"source": "a measured one from the Crystallography Open Database", "space_group": "C2/c", "cell": {"a": 32.979, "b": 3.885, "c": 12.589, "beta": 100.33}, "sites": [["Tl", "8f", 0.0387, 0.0072, 0.3974], ["C", "8f", 0.0965, 0.3951, 0.1472], ["C", "8f", 0.1361, 0.2723, 0.1255], ["C", "8f", 0.1463, 0.3037, 0.024], ["C", "8f", 0.1642, 0.1304, 0.2096], ["C", "8f", 0.1848, 0.1901, 0.0079], ["C", "8f", 0.2022, 0.0157, 0.1926], ["C", "8f", 0.2129, 0.0462, 0.0908], ["N", "8f", 0.034, 0.4279, 0.6243], ["N", "8f", 0.0486, 0.4381, 0.7284], ["N", "8f", 0.0633, 0.4664, 0.0698], ["N", "8f", 0.088, 0.4504, 0.246], ["H", "8f", 0.1273, 0.4011, 0.9661], ["H", "8f", 0.1573, 0.1121, 0.2795], ["H", "8f", 0.192, 0.2122, 0.9384], ["H", "8f", 0.2211, 0.0838, 0.7504], ["H", "8f", 0.239, 0.0308, 0.5785]]}}, "values": {"formation_energy_eV_per_atom": 0.081, "energy_above_hull_meV_per_atom": 243, "cohesive_energy_eV_per_atom": 5.05, "band_gap_eV": 3.51, "gap_is_direct": false, "least_direct_gap_eV": 3.61, "density_g_per_cm3": 3.05, "volume_Å3_per_atom": 11.21, "magnetic_order": "none", "formation_energy_with_spin_orbit_eV_per_atom": 0.092, "band_gap_with_spin_orbit_eV": 3.32, "least_direct_gap_with_spin_orbit_eV": 3.42, "covalent_groups_of_non_metals_per_formula_unit": {"C7H5N4": 1}, "dimensions_of_bonding": 2, "is_polar": false, "nearest_neighbours_Å": {"C–H": 1.08, "N–N": 1.31, "C–N": 1.34, "C–C": 1.38, "Tl–N": 2.8}, "neighbours": {"Tl": "8 N at 2.80 to 3.24 Å [2 more N at 3.42 Å]", "C1": "2 N at 1.34 Å and 1 C at 1.45 Å", "C2": "3 C (2 at 1.40 and 1 at 1.45 Å)", "C3, C4, C5, C6 and C7": "1 H at 1.08 to 1.09 Å and 2 C at 1.38 to 1.40 Å (C–C–C 120°)", "N1": "2 N at 1.31 and 1.34 Å (109° apart) and 3 Tl (1 at 2.89, 1 at 3.19 and 1 at 3.24 Å)", "N2": "2 N at 1.31 and 1.33 Å (110° apart) and 2 Tl at 2.80 and 3.09 Å", "N3": "1 N at 1.34 Å, 1 C at 1.34 Å (N–N–C 105°) and 2 Tl at 2.83 and 3.01 Å", "N4": "1 N at 1.33 Å, 1 C at 1.34 Å (N–N–C 105°) and 1 Tl at 3.15 Å", "H1, H2, H3, H4 and H5": "1 C at 1.08 to 1.09 Å"}, "shortest_distances_of_other_pairs_Å": {"Tl–Tl": 3.78}, "lowest_mixture_of_other_formulas": [{"formula": "C3H6N6", "space_group": "P2_1/c", "share_of_atoms": 0.515, "formation_energy_eV_per_atom": -0.23}, {"formula": "C", "share_of_atoms": 0.309}, {"formula": "NH3", "space_group": "P2_13", "share_of_atoms": 0.118, "formation_energy_eV_per_atom": -0.365, "structure_is_from": "the Materials Project"}, {"formula": "Tl", "share_of_atoms": 0.059}], "energy_above_that_mixture_meV_per_atom": 243}, "measured": ["Measured at 100 K: a = 32.979 Å, b = 3.885 Å, c = 12.589 Å and β = 100.33° (Dalton Transactions, 2012; COD 7018859). The relaxed volume is 3.9% smaller. In the measured cell, the relaxed fractional coordinates put the farthest atom 0.43 Å from its measured place."], "notes_on_the_results": {"notes": ["DFT reaches this structure both by itself and after a learned potential has taken the relaxation's first steps. No distortion of lower symmetry was looked for, except any that an order of spins or orbitals brings, so the crystal may be unstable against one.", "Through its 8 N, Tl shares faces with 2 Tl, and edges with 2 Tl. That count leaves out C.", "The strongest bonds, judged by their lengths, form layers, and the shortest contact between those is H–H at 2.42 Å. Between atoms other than H it is C–C at 3.60 Å.", "No moments survive from a start with parallel spins.", "The band gap is indirect, from a point near k = (0.75, 0, 0.08) to the zone-boundary point k = (0.5, 0.5, 0). The least direct gap lies at the zone-boundary point k = (0.5, 0.5, 0). Here k is in the reciprocal axes of the conventional cell.", "Its band edges weren't searched for again with spin–orbit coupling, so its gap with that may be too wide."]}, "run_times": {"relaxation_and_ground_state": ["The learned potential PET-MAD, first guess at the structure, which DFT may not use (68 atoms): 43 s on 4 vCPUs (AMD EPYC).", "Our DFT code, r²SCAN+rVV10 single point, 3 runs (68 atoms, 20 k-points): from 8 s to 22 s (spin-polarised) on 16 vCPUs (AMD EPYC), summing to 51 s.", "Our DFT code, r²SCAN+rVV10 relaxation, 5 runs (68 atoms): from 19 s (20 k-points, 2 steps) to 52 s (20 k-points, 14 steps) on 16 vCPUs (AMD EPYC), summing to 2.5 min.", "Our DFT code, r²SCAN+rVV10 single point with band energies, 3 runs (68 atoms, 20 k-points): from 15 s (bands at 11 k-points) to 32 s (bands at 40 k-points) on 16 vCPUs (AMD EPYC), summing to 67 s.", "Our DFT code, r²SCAN+rVV10+SOC single point with band energies (68 atoms, 20 k-points, bands at 11 k-points): 54 s on 16 vCPUs (AMD EPYC).", "Together these used 88 vCPU-minutes."]}}